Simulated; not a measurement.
{"material": "amorphous SiO₂/largely crystalline HfO₂ with an oxide layer of 75% Sn and 25% Li", "family": "dipole layers between amorphous silica and largely crystalline hafnia", "design": {"dopant": "Sn", "codopant": "Li", "share": 25}, "added_cations_1e14_per_cm2": {"Li": 1.81, "Sn": 5.44}, "method": "Learned potentials made this structure. NEP89 quenched the two films, and PET-MAD relaxed them, and then, with every mass set to 25 u, melted the middle of the stack at 5000 K, held it at 3200 K for 4.5 ps, cooled it to 1400 K in 9 ps and then to 100 K, and relaxed it. r²SCAN at 500 eV (PAW, Γ point, dipole correction) then relaxed it for up to 12 steps, towards 0.12 eV/Å. Atoms tagged 0 stayed where the potentials put them, and those tagged 2 moved as one body. The undoped stacks' and crystalline oxides' values were calculated beforehand in the DFT code, with the same PAW files. A threshold shift is the vacuum step of a blank, which is the same stack with a layer of HfO₂, less this stack's.", "check_against_measurements": "This method missed its check: for six elements, differences between mean shifts were 0.32 V off, where 0.25 was allowed and predicting no change gives 0.44. That supports a large change's direction, and not its size. The other quantities are unchecked. No measured shift was compared for Li. No measured shift was compared for Sn.", "limits": "There is no silicon channel, gate metal or fixed charge, and the layer was put at the interface by hand. The potentials have no explicit long-range electrostatics. PET-MAD's energies favour large dipoles more than r²SCAN's do, so it probably exaggerates differences between layers. The slab's free faces can set its gap. The melt's height is fixed by an assumed volume for each oxide, which the added thickness mostly repeats.", "note": "This is one small glass. Its step scatters from glass to glass by 0.6 to 1.2 V, depending on the layer, so only the mean of many is a prediction. A state's shares are as the DFT code divides it among the atoms, and another division would give other shares.", "zero_of_the_shifts": "The blank only adds HfO₂ to HfO₂, which should shift nothing, yet its vacuum step lies 0.26 ± 0.05 V from that of the stack with no layer, for an unknown cause. So the zero of these shifts is unsure by about that much, and those from the blank were mostly more negative than the measured ones.", "threshold_shift_of_all_cells_V": {"mean": -0.307, "standard_error": 0.076, "cells": 122, "mean_from_the_stack_with_no_layer": -0.059}, "r2SCAN": {"vacuum_step_hafnia_less_silica_eV": -0.526, "slab_gap_eV": 2.874, "highest_filled_state_shares": {"O": 0.94, "Si": 0.0, "Hf": 0.03, "Sn": 0.04, "Li": 0.0}, "lowest_empty_state_shares": {"O": 0.6, "Si": 0.03, "Hf": 0.06, "Sn": 0.31, "Li": 0.01}, "threshold_shift_V": -0.473, "largest_force_left_eV_per_angstrom": 0.073, "dopants": {"Li": {"effective_coordination_number": 3.41, "oxygen_bond_angstrom": 1.907, "share_of_its_oxygens_on_Si": 0.43, "share_of_its_oxygens_on_Hf": 0.57}, "Sn": {"effective_coordination_number": 4.77, "oxygen_bond_angstrom": 2.061, "share_of_its_oxygens_on_Si": 0.26, "share_of_its_oxygens_on_Hf": 0.74}}, "Si_O_Si_bridges": 45, "oxygens_on_one_Si": 7, "O_O_bonds": 1}, "structure_from_the_learned_potentials": {"cell_angstrom": [10.5, 10.5, 29.0], "elements": "O O Si Si Si Si O Si O O O Si O O O O O O O O Si Si Si Si O O O O O O O Si O O O O O O Si O Si O O O Si Si Si Si O O Si Si Si O O O Si O O O O O O Si Si Si O O O O O O Hf O O O Hf O Hf O O Hf Hf O Hf O O O O Hf O Hf Hf O O O O O O O O O O O O O O O O Hf O O Hf Hf O Hf O O O O Hf Hf Hf O Hf Hf Hf Hf O O O O O O Hf O O O O Hf Hf O O Hf O Sn Sn O O Sn O O Li Li O Sn O O Sn O Sn O O O O", "tags": "010000111110011101010010010000100010011011011011111011111011000100110000112111222221222122211122112221212111111212222112121212211211222112112121111111111111111111111", "positions_angstrom": [[1.488, 1.186, 7.044], [3.486, 1.461, 9.937], [5.208, 3.607, 6.388], [2.001, 6.512, 8.609], [0.108, 1.765, 7.739], [2.524, 10.424, 6.818], [0.404, 4.512, 11.621], [5.892, 9.104, 14.843], [3.721, 3.387, 11.753], [1.603, 2.024, 11.824], [7.106, 2.437, 12.237], [10.142, 4.735, 8.039], [2.964, 9.984, 8.337], [10.01, 9.188, 10.324], [4.8, 9.768, 10.437], [8.965, 0.65, 13.2], [0.076, 7.246, 5.245], [8.916, 8.33, 12.59], [6.92, 10.474, 6.257], [5.66, 9.339, 13.018], [5.449, 0.636, 6.591], [6.545, 5.991, 6.53], [4.244, 4.899, 11.626], [3.738, 6.014, 6.253], [5.057, 3.62, 8.005], [6.62, 3.858, 10.077], [7.717, 6.801, 5.774], [5.443, 2.107, 5.912], [2.614, 6.814, 5.421], [1.752, 9.341, 5.887], [2.299, 7.181, 10.03], [5.653, 4.68, 9.068], [9.348, 0.839, 7.23], [1.266, 7.563, 7.613], [8.079, 0.49, 10.655], [9.539, 5.99, 7.218], [3.376, 6.123, 7.838], [3.298, 8.61, 12.143], [9.543, 5.05, 10.866], [9.103, 8.836, 6.36], [4.437, 9.759, 12.052], [10.308, 1.042, 9.255], [10.342, 3.314, 7.258], [4.56, 9.976, 15.254], [6.915, 3.955, 11.673], [9.23, 7.217, 6.174], [3.173, 1.896, 11.472], [8.383, 1.445, 11.939], [4.525, 5.299, 10.07], [9.281, 4.424, 9.386], [0.4, 2.992, 12.28], [4.172, 0.146, 9.216], [2.45, 7.354, 11.632], [8.27, 4.832, 11.862], [9.625, 6.649, 10.647], [0.945, 7.708, 12.161], [10.013, 8.004, 11.431], [7.96, 9.428, 8.454], [0.281, 3.119, 13.905], [9.579, 2.442, 11.542], [6.523, 4.466, 5.962], [3.907, 4.44, 5.826], [3.986, 0.092, 6.071], [9.106, 10.324, 9.579], [1.427, 7.761, 5.996], [8.323, 10.082, 7.028], [5.717, 4.843, 12.355], [3.191, 5.998, 12.202], [5.176, 6.732, 6.063], [1.083, 5.178, 8.649], [6.45, 5.825, 8.181], [5.37, 0.556, 8.21], [7.393, 1.674, 19.555], [7.218, 10.19, 14.961], [7.483, 4.212, 21.933], [9.478, 8.138, 19.495], [3.966, 1.195, 16.068], [0.295, 5.064, 18.236], [7.484, 7.993, 23.312], [0.488, 6.746, 21.73], [3.983, 4.218, 21.942], [5.734, 5.329, 22.216], [3.981, 7.996, 23.318], [4.018, 8.201, 18.387], [5.734, 0.085, 22.224], [0.483, 4.217, 21.942], [9.233, 1.447, 23.704], [5.631, 2.038, 15.426], [2.232, 1.452, 23.712], [3.983, 2.748, 23.336], [5.733, 1.449, 23.702], [0.458, 6.674, 19.59], [7.672, 6.645, 19.55], [2.127, 2.705, 19.512], [2.233, 9.144, 23.749], [2.233, 3.897, 23.755], [2.176, 5.464, 20.077], [0.93, 7.864, 17.701], [9.23, 3.892, 23.754], [0.486, 9.471, 21.932], [3.976, 1.499, 21.749], [6.538, 8.306, 19.607], [2.232, 6.702, 23.695], [3.956, 0.193, 17.927], [7.482, 1.494, 21.747], [9.174, 2.749, 19.4], [3.76, 5.257, 18.128], [5.668, 5.691, 19.911], [2.111, 7.973, 20.011], [5.65, 4.303, 18.087], [5.669, 2.862, 19.773], [3.971, 6.747, 21.732], [9.735, 8.82, 17.465], [0.485, 7.994, 23.317], [5.735, 9.14, 23.744], [2.233, 0.09, 22.23], [7.483, 9.467, 21.926], [8.191, 7.404, 17.679], [7.334, 0.19, 17.858], [3.982, 9.472, 21.932], [2.26, 9.31, 18.613], [0.483, 2.747, 23.336], [3.978, 1.694, 19.546], [9.234, 6.697, 23.684], [0.34, 1.496, 19.507], [9.233, 5.328, 22.216], [2.233, 5.334, 22.221], [3.815, 6.63, 19.635], [5.677, 0.311, 19.965], [5.736, 3.894, 23.755], [7.614, 4.961, 18.463], [2.324, 0.25, 20.069], [5.731, 6.7, 23.682], [0.485, 1.499, 21.749], [7.483, 2.745, 23.332], [9.309, 5.641, 20.224], [9.075, 0.372, 20.137], [9.232, 9.138, 23.742], [2.093, 3.503, 15.873], [9.132, 3.91, 17.634], [9.235, 0.084, 22.225], [9.974, 10.441, 15.766], [7.482, 6.741, 21.728], [2.097, 4.055, 17.926], [5.999, 5.379, 16.467], [7.376, 6.703, 16.003], [0.015, 5.484, 14.624], [8.906, 5.22, 15.953], [4.049, 2.729, 17.686], [5.684, 9.388, 18.234], [9.226, 7.981, 15.533], [1.629, 4.906, 15.961], [8.095, 9.277, 20.081], [6.963, 7.847, 12.542], [0.437, 2.532, 17.572], [0.402, 1.837, 15.61], [8.985, 2.495, 15.923], [7.161, 2.737, 17.692], [9.0, 9.484, 14.261], [0.479, 10.379, 18.26], [7.328, 1.406, 16.137], [2.15, 1.021, 15.385], [6.673, 7.653, 14.344], [3.843, 0.742, 12.405], [6.061, 8.462, 16.47]]}, "structure_after_r2SCAN": {"cell_angstrom": [10.5, 10.5, 29.0], "elements": "O O Si Si Si Si O Si O O O Si O O O O O O O O Si Si Si Si O O O O O O O Si O O O O O O Si O Si O O O Si Si Si Si O O Si Si Si O O O Si O O O O O O Si Si Si O O O O O O Hf O O O Hf O Hf O O Hf Hf O Hf O O O O Hf O Hf Hf O O O O O O O O O O O O O O O O Hf O O Hf Hf O Hf O O O O Hf Hf Hf O Hf Hf Hf Hf O O O O O O Hf O O O O Hf Hf O O Hf O Sn Sn O O Sn O O Li Li O Sn O O Sn O Sn O O O O", "tags": "010000111110011101010010010000100010011011011011111011111011000100110000112111222221222122211122112221212111111212222112121212211211222112112121111111111111111111111", "positions_angstrom": [[1.488, 1.186, 7.044], [3.496, 1.48, 9.906], [5.208, 3.607, 6.388], [2.001, 6.512, 8.609], [0.108, 1.765, 7.739], [2.524, 10.424, 6.818], [0.376, 4.503, 11.543], [5.771, 9.009, 14.69], [3.672, 3.398, 11.726], [1.561, 2.021, 11.75], [7.091, 2.433, 12.222], [10.142, 4.735, 8.039], [2.964, 9.984, 8.337], [10.014, 9.184, 10.276], [4.751, 9.733, 10.411], [8.959, 0.627, 13.112], [0.076, 7.246, 5.245], [8.807, 8.298, 12.453], [6.92, 10.474, 6.257], [5.607, 9.296, 12.895], [5.449, 0.636, 6.591], [6.545, 5.991, 6.53], [4.22, 4.902, 11.622], [3.738, 6.014, 6.253], [5.057, 3.62, 8.005], [6.614, 3.849, 10.07], [7.717, 6.801, 5.774], [5.443, 2.107, 5.912], [2.614, 6.814, 5.421], [1.752, 9.341, 5.887], [2.286, 7.181, 10.025], [5.653, 4.68, 9.068], [9.348, 0.839, 7.23], [1.266, 7.563, 7.613], [8.045, 0.491, 10.595], [9.539, 5.99, 7.218], [3.376, 6.123, 7.838], [3.189, 8.642, 12.125], [9.506, 5.048, 10.821], [9.103, 8.836, 6.36], [4.356, 9.753, 12.01], [10.315, 1.041, 9.246], [10.342, 3.314, 7.258], [4.428, 9.878, 15.068], [6.895, 3.951, 11.668], [9.23, 7.217, 6.174], [3.139, 1.907, 11.432], [8.355, 1.444, 11.877], [4.53, 5.306, 10.069], [9.247, 4.408, 9.35], [0.345, 2.979, 12.189], [4.172, 0.146, 9.216], [2.394, 7.349, 11.632], [8.246, 4.841, 11.836], [9.596, 6.637, 10.547], [0.87, 7.668, 12.125], [9.963, 7.98, 11.359], [7.96, 9.428, 8.454], [0.137, 3.086, 13.795], [9.532, 2.44, 11.43], [6.523, 4.466, 5.962], [3.907, 4.44, 5.826], [3.986, 0.092, 6.071], [9.106, 10.328, 9.556], [1.427, 7.761, 5.996], [8.323, 10.082, 7.028], [5.689, 4.82, 12.352], [3.17, 6.01, 12.189], [5.176, 6.732, 6.063], [1.083, 5.178, 8.649], [6.45, 5.825, 8.181], [5.37, 0.556, 8.21], [7.197, 1.564, 19.353], [7.104, 10.1, 14.788], [7.272, 4.093, 21.711], [9.273, 8.03, 19.302], [3.775, 1.099, 15.86], [0.092, 4.953, 18.011], [7.273, 7.874, 23.09], [0.277, 6.627, 21.508], [3.772, 4.098, 21.72], [5.523, 5.209, 21.994], [3.771, 7.877, 23.096], [3.824, 8.091, 18.175], [5.523, -0.035, 22.002], [0.273, 4.098, 21.72], [9.022, 1.328, 23.482], [5.442, 1.939, 15.203], [2.022, 1.333, 23.49], [3.772, 2.629, 23.114], [5.523, 1.33, 23.48], [0.247, 6.562, 19.376], [7.46, 6.512, 19.342], [1.932, 2.583, 19.318], [2.023, 9.025, 23.527], [2.022, 3.777, 23.533], [1.968, 5.337, 19.834], [0.724, 7.75, 17.499], [9.019, 3.773, 23.532], [0.275, 9.352, 21.71], [3.765, 1.38, 21.527], [6.339, 8.182, 19.375], [2.021, 6.582, 23.473], [3.756, 0.08, 17.704], [7.271, 1.375, 21.525], [8.969, 2.627, 19.18], [3.567, 5.15, 17.907], [5.459, 5.571, 19.688], [1.914, 7.85, 19.794], [5.442, 4.183, 17.867], [5.468, 2.742, 19.569], [3.76, 6.628, 21.51], [9.541, 8.711, 17.284], [0.274, 7.875, 23.095], [5.525, 9.021, 23.522], [2.023, -0.029, 22.008], [7.273, 9.348, 21.704], [8.033, 7.238, 17.478], [7.134, 0.084, 17.648], [3.771, 9.352, 21.71], [2.062, 9.192, 18.41], [0.272, 2.628, 23.114], [3.777, 1.578, 19.343], [9.024, 6.578, 23.462], [0.134, 1.373, 19.304], [9.022, 5.209, 21.994], [2.022, 5.215, 21.999], [3.614, 6.517, 19.412], [5.467, 0.183, 19.742], [5.526, 3.775, 23.533], [7.403, 4.824, 18.259], [2.137, 0.127, 19.852], [5.521, 6.581, 23.46], [0.274, 1.38, 21.527], [7.272, 2.626, 23.11], [9.108, 5.512, 19.997], [8.86, 0.252, 19.912], [9.021, 9.018, 23.52], [1.947, 3.358, 15.697], [8.934, 3.802, 17.432], [9.024, -0.035, 22.003], [9.876, 10.32, 15.628], [7.271, 6.621, 21.506], [1.905, 3.957, 17.762], [5.811, 5.26, 16.248], [7.202, 6.575, 15.807], [-0.129, 5.424, 14.493], [8.718, 5.088, 15.727], [3.857, 2.612, 17.485], [5.481, 9.289, 18.033], [9.046, 7.888, 15.359], [1.482, 4.758, 15.774], [7.881, 9.156, 19.868], [6.86, 7.84, 12.395], [0.258, 2.423, 17.38], [0.247, 1.73, 15.445], [8.805, 2.359, 15.744], [6.947, 2.624, 17.479], [8.899, 9.426, 14.128], [0.284, 10.26, 18.082], [7.124, 1.315, 15.945], [1.973, 0.877, 15.153], [6.508, 7.539, 14.17], [3.797, 0.747, 12.361], [5.919, 8.365, 16.293]]}, "run_times": ["melt and quench of 2 cells with the learned potential PET-MAD, 64 runs (165 atoms): 2,043 to 7,352 s each on 4 vCPUs (AMD EPYC, Intel Xeon).", "r²SCAN relaxation, 126 runs (165 atoms): 115 to 735 s each on 16 vCPUs (AMD EPYC, Intel Xeon).", "HSE06 single point, 3 runs (165 atoms): 440 to 572 s each on 16 vCPUs (AMD EPYC)."]}